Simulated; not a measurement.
{"formula": "KPt3O6", "space_group": "Cmmm", "property": "magnetic ground state among collinear orders", "method": {"name": "r²SCAN", "program": "dft", "known_error": "On oxides and halides that come out as metals without a U in our tests, it told rightly whether a magnet has a net moment or is an antiferromagnet in 25 of 44, and gave moments to 32 of 38 that have no magnetic order. Its competing phases and elements may have used any of our builds. Put on one zero, their energies agreed within 0.13 meV per atom in nine of ten, but about one magnetic run in fifty ended in another state."}, "notes": ["The moments are spins alone, and a site's is that within a sphere whose radius is about 0.4 of its atom's shortest bond.", "A label such as Pt1 counts that element's sites, in the structure's order.", "The values with spin–orbit coupling rest on a further run, with no atom moved and the spins started along c. All the others leave it out.", "Without a U, r²SCAN can turn an insulating oxide or halide with moments into a metal.", "r²SCAN can give a metal moments that are too large, or that the real one lacks, and can choose the wrong order."], "caution": "Some of these results are doubtful; see the notes after them.", "values": {"magnetic_order": "ferrimagnetic", "kind_of_order_is_decided_in_this_method": false, "net_moment_μB_per_formula_unit": 0.63, "magnetisation_T": 0.06, "site_moments_μB": {"Pt1": -0.07, "Pt2": 0.11, "O1": 0.2}, "spin_polarisation_at_fermi_level_percent": -44, "with_spin_orbit": {"sizes_of_spin_moments_μB": {"O": {"from": 0.0, "to": 0.16}}, "net_spin_moment_μB_per_formula_unit": 0.61}, "without_it_on_the_same_k_points": {"sizes_of_spin_moments_μB": {"O": {"from": 0.0, "to": 0.21}}, "net_spin_moment_μB_per_formula_unit": 0.79}, "list_of_orders": [{"order": "parallel spins", "energy_meV_per_magnetic_atom": 0}, {"order": "spins opposed in all of the O1–O1 pairs at 3.12 Å and all at 3.95 Å", "energy_meV_per_magnetic_atom": 3.4}, {"order": "spins opposed in all of the O1–O1 pairs at 3.12 Å and none at 3.95 Å", "energy_meV_per_magnetic_atom": 3.7}, {"order": "no moments", "energy_meV_per_magnetic_atom": 7.5}]}, "structure": {"cell": {"a": 7.305, "b": 10.685, "c": 3.116}, "sites": [["K", "2a", 0, 0, 0], ["Pt", "2b", 0.5, 0, 0], ["Pt", "4f", 0.25, 0.25, 0.5], ["O", "4j", 0, 0.1847, 0.5], ["O", "8p", 0.1979, 0.368, 0]], "relaxed_in": "r²SCAN", "starting_structure": "a calculated one, made by putting other elements into a structure from the Materials Project or the Crystallography Open Database and relaxing it with the learned potential PET-OMat"}, "ground_state": {"method": "r²SCAN", "program": "dft", "energy_above_hull_meV_per_atom": 43}, "notes_on_the_results": {"notes": ["By their coarse meshes of k-points, the list's energies can be several meV off.", "The polarisation is averaged over about 0.1 eV, and is negative since it favours the minority spin.", "The magnetic order is undecided, since the lowest states are too close to rank with confidence. One of them has opposed spins and no net moment, and the values are for another. Spins are parallel out to 3.12 Å, and opposed in all of the Pt1–Pt2 pairs at 3.59 Å and in none of the Pt2–Pt2 pairs at 3.65 Å.", "This is the lowest state found from ten collinear starts. The list's distances and energies, per Pt, are from rougher runs with fewer k-points, on the structure relaxed from parallel spins. With the two compared states relaxed and with the full k-points, the best other state whose large spins aren't parallel lies 2.4 meV per Pt higher.", "Spin–orbit coupling takes the ground state's density of states at the Fermi level from 0.15 to 0.24 per eV per atom."]}}